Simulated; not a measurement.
{"formula": "MgVO(PO4)", "space_group": "P-1", "property": "band gap", "method": {"name": "HSE06, without phonons or spin–orbit coupling", "program": "dft", "known_error": "In our tests on seven magnetic oxides of Ti or V, HSE06's gap was 0.9 to 2.2 eV wider than the measured one."}, "notes": ["The least direct gap is taken within one spin.", "HSE06's band edges were sought on its k-mesh, at points where the ground state's bands lie at or near their edges, and where its own levels pointed to a narrower gap. So a place that symmetry doesn't fix is usually taken from those bands, and is only rough.", "HSE06 can hold up moments and open a false gap in a compound that is really a metal, as many with one d electron or a mixed valence are.", "Coordinates of k are in the reciprocal axes of the conventional cell.", "The remaining notes are on the crystal's structure and ground state.", "r²SCAN+U can choose the wrong magnetic order, or give one to a crystal that really has none."], "caution": "The crystal's structure or ground state is in some doubt; see the notes after the results.", "structure": {"cell": {"a": 5.233, "b": 5.506, "c": 6.966, "alpha": 106.8, "beta": 107.02, "gamma": 97.64}, "sites": [["Mg", "2i", 0.2517, 0.6214, 0.2469], ["V", "1a", 0, 0, 0], ["V", "1b", 0, 0, 0.5], ["P", "2i", 0.3275, 0.6168, 0.7429], ["O", "2i", 0.1009, 0.9217, 0.2534], ["O", "2i", 0.1356, 0.6525, 0.8764], ["O", "2i", 0.242, 0.7294, 0.5633], ["O", "2i", 0.3259, 0.3239, 0.6506], ["O", "2i", 0.3678, 0.27, 0.1148]], "relaxed_in": "r²SCAN+U (U = 1 eV on V)", "starting_structure": "a calculated one from the Materials Project"}, "values": {"band_gap_eV": 2.41, "gap_type": "indirect", "valence_top_at": "near k = (0.32, 0.39, −0.67)", "conduction_bottom_at": "zone-boundary point k = (0, 0.5, 0)", "least_direct_gap_eV": 2.59, "least_direct_gap_at": "zone-boundary point k = (0, 0.5, 0)", "sizes_of_the_largest_moments_within_atomic_spheres_μB": {"V": 1.5}}, "ground_state": {"method": "r²SCAN+U", "program": "dft", "energy_above_hull_meV_per_atom": 40, "band_gap_eV": 0.94, "magnetic_order": "ferromagnetic", "kind_of_order_is_decided_in_this_method": false}, "notes_on_the_results": {"notes": ["Both edges belong to the majority spin.", "The remaining notes are on the crystal's structure and ground state.", "The magnetic order is undecided, since the lowest states are too close to rank with confidence."]}, "run_times": {"this_property": ["HSE06 single point with band energies (16 atoms, 45 k-points, bands at 15 k-points, spin-polarised): 75 s on 16 vCPUs (AMD EPYC)."]}}